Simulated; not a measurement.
{"formula": "La6Co2C", "space_group": "C2/m", "property": "Bader charges", "method": {"name": "r²SCAN+rVV10, with Bader's analysis of the density", "program": "our DFT code", "known_error": "In our tests on over 100 crystals, our DFT code's and VASP's mean charges of an element differed by 0.01 e in the median, and by about 0.3 e at most, in perchlorates, where our DFT code's match a calculation with all the electrons."}, "notes": ["Sites are numbered by element in the order of the structure's list, and are given only where an element's atoms differ by 0.05 e or more.", "A Bader charge is not an oxidation state: in a salt it's usually smaller, and in an alloy it also counts how the atoms share the space.", "Our own script averages the atoms' charges, and gives any maximum of the density on a bond between two like atoms of a non-metal or metalloid to those atoms.", "The remaining notes are on the crystal's structure and ground state.", "r²SCAN puts the magnetic metals Cr, Fe and Co too low in energy beside many of their compounds, so one that has been made can seem unstable, most of all where that element is among its competing phases."], "caution": "Some of these results are doubtful; see the notes after them.", "structure": {"cell": {"a": 16.956, "b": 3.934, "c": 7.969, "beta": 102.82}, "sites": [["La", "4i", 0.1512, 0, 0.0485], ["La", "4i", 0.1775, 0, 0.5786], ["La", "4i", 0.4847, 0, 0.7622], ["Co", "4i", 0.3346, 0, 0.6932], ["C", "2a", 0, 0, 0]], "relaxed_in": "r²SCAN+rVV10", "starting_structure": "a calculated one from the Alexandria database"}, "values": {"mean_charges_e": null}, "ground_state": {"method": "r²SCAN+rVV10", "program": "our DFT code", "energy_above_hull_meV_per_atom": 87, "magnetic_order": "ferromagnetic", "kind_of_order_is_decided_in_this_method": false}, "notes_on_the_results": {"notes": ["A run for this analysis departs from the ground state's: a moment differs by 0.47 μB. So one of the two isn't converged, or they are in different states. For that reason its figures, which follow, don't count as the crystal's values.", "Bader charges, in e, as each element's mean: La +0.81, Co −1.48 and C −1.91.", "Where an element's atoms differ, their charges by site are: La1 +0.90, La2 +0.62 and La3 +0.91.", "The atoms' regions have mean volumes, in Å³, of: La 32.2, Co 24.0 and C 18.2.", "The remaining notes are on the crystal's structure and ground state.", "The crystal's strongest bonds, judged by their lengths, formed layers before its relaxation, and now form a three-dimensional network.", "The magnetic order is undecided, since no order with opposed spins was tried. DFT often gives a metal weak moments that the real one lacks, so this one's may not be real."]}, "run_times": {"this_property": ["Our DFT code, r²SCAN+rVV10 single point with Bader charges, 2 runs (9 atoms, 405 k-points, spin-polarised): 2.6 to 3.2 min each on 16 vCPUs (AMD EPYC)."]}}